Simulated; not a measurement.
{"material": "amorphous SiO₂/largely crystalline HfO₂ with an oxide layer of 50% Cs and 50% Te", "family": "dipole layers between amorphous silica and largely crystalline hafnia", "design": {"dopant": "Te", "codopant": "Cs", "share": 50}, "added_cations_1e14_per_cm2": {"Cs": 3.63, "Te": 3.63}, "method": "Learned potentials made this structure. NEP89 quenched the two films, and PET-MAD relaxed them, and then, with every mass set to 25 u, melted the middle of the stack at 5000 K, held it at 3200 K for 4.5 ps, cooled it to 1400 K in 9 ps and then to 100 K, and relaxed it. r²SCAN at 500 eV (PAW, Γ point, dipole correction) then relaxed it for up to 12 steps, towards 0.12 eV/Å. Atoms tagged 0 stayed where the potentials put them, and those tagged 2 moved as one body. The undoped stacks' and crystalline oxides' values were calculated beforehand in the DFT code, with the same PAW files. A threshold shift is the vacuum step of a blank, which is the same stack with a layer of HfO₂, less this stack's.", "check_against_measurements": "This method missed its check: for six elements, differences between mean shifts were 0.32 V off, where 0.25 was allowed and predicting no change gives 0.44. That supports a large change's direction, and not its size. The other quantities are unchecked. No measured shift was compared for Cs. No measured shift was compared for Te.", "limits": "There is no silicon channel, gate metal or fixed charge, and the layer was put at the interface by hand. The potentials have no explicit long-range electrostatics. PET-MAD's energies favour large dipoles more than r²SCAN's do, so it probably exaggerates differences between layers. The slab's free faces can set its gap. The melt's height is fixed by an assumed volume for each oxide, which the added thickness mostly repeats.", "note": "This is one small glass. Its step scatters from glass to glass by 0.6 to 1.2 V, depending on the layer, so only the mean of many is a prediction. A state's shares are as the DFT code divides it among the atoms, and another division would give other shares.", "zero_of_the_shifts": "The blank only adds HfO₂ to HfO₂, which should shift nothing, yet its vacuum step lies 0.26 ± 0.05 V from that of the stack with no layer, for an unknown cause. So the zero of these shifts is unsure by about that much, and those from the blank were mostly more negative than the measured ones.", "threshold_shift_of_all_cells_V": {"mean": -1.445, "standard_error": 0.093, "cells": 127, "mean_from_the_stack_with_no_layer": -1.183}, "r2SCAN": {"vacuum_step_hafnia_less_silica_eV": 1.029, "slab_gap_eV": 3.463, "highest_filled_state_shares": {"Si": 0.0, "O": 0.9, "Hf": 0.04, "Te": 0.06, "Cs": 0.0}, "lowest_empty_state_shares": {"Si": 0.0, "O": 0.41, "Hf": 0.06, "Te": 0.48, "Cs": 0.04}, "threshold_shift_V": -1.425, "largest_force_left_eV_per_angstrom": 0.093, "dopants": {"Cs": {"effective_coordination_number": 6.42, "oxygen_bond_angstrom": 3.174, "share_of_its_oxygens_on_Si": 0.32, "share_of_its_oxygens_on_Hf": 0.68}, "Te": {"effective_coordination_number": 3.18, "oxygen_bond_angstrom": 1.905, "share_of_its_oxygens_on_Si": 0.07, "share_of_its_oxygens_on_Hf": 0.93}}, "Si_O_Si_bridges": 48, "oxygens_on_one_Si": 1, "O_O_bonds": 0}, "structure_from_the_learned_potentials": {"cell_angstrom": [10.5, 10.5, 31.0], "elements": "Si O O Si Si Si Si O O Si Si O Si O O O O O O Si O O Si O O O O Si O Si O Si O O O O O O Si O O O Si O Si O Si Si O Si O Si Si O O Si O O O O O O O Si O Si O O O O O O O O O O Hf O O O O O O Hf Hf O Hf Hf Hf Hf O Hf O O Hf Hf Hf O O O O O O Hf Hf O O O O O O O Hf O O Hf O O O O O Hf O Hf O O O O O O O Hf O Hf O Hf Hf O O O Hf O Hf Hf Te O O O O O Te Te Cs Cs O O O Te O Cs Cs O", "tags": "111001111100101010001101100110101000101010111000011100101001101101110101111211211211111112111211211121221121112122111221211122121221121121112211111111111111111111", "positions_angstrom": [[0.516, 0.73, 12.888], [4.363, 4.368, 10.518], [3.214, 8.258, 11.49], [3.596, 3.694, 6.447], [5.059, 10.08, 8.267], [7.411, 4.799, 11.958], [1.833, 5.587, 12.5], [9.704, 9.781, 19.225], [10.018, 2.187, 12.916], [1.698, 8.416, 12.08], [6.963, 6.134, 8.034], [6.933, 4.547, 8.325], [9.809, 9.461, 10.794], [4.485, 0.013, 5.056], [5.967, 4.475, 12.632], [4.47, 0.942, 7.571], [1.761, 1.509, 12.083], [0.477, 1.61, 7.714], [4.698, 9.013, 7.119], [1.615, 8.083, 6.906], [3.369, 5.199, 12.789], [10.234, 5.856, 9.168], [4.222, 6.594, 6.4], [10.212, 3.883, 10.911], [7.594, 3.792, 10.678], [10.227, 4.294, 7.056], [6.672, 10.283, 8.433], [4.422, 9.249, 11.133], [4.08, 2.666, 12.522], [5.058, 1.201, 6.053], [8.629, 4.385, 12.947], [3.952, 9.093, 5.655], [9.966, 10.432, 9.52], [4.401, 7.62, 5.119], [2.312, 8.982, 5.696], [0.42, 6.954, 6.833], [1.534, 7.084, 13.03], [8.428, 6.353, 7.332], [4.297, 3.138, 9.44], [5.656, 6.439, 7.142], [0.565, 8.423, 10.907], [4.059, 3.789, 7.994], [3.294, 1.525, 11.64], [3.333, 1.991, 10.078], [7.149, 3.235, 9.216], [4.502, 2.638, 5.603], [7.608, 0.792, 7.534], [0.862, 3.185, 7.531], [8.03, 2.126, 8.406], [7.13, 7.69, 10.773], [1.557, 9.738, 12.941], [0.639, 4.785, 9.969], [9.959, 5.845, 7.572], [2.048, 3.235, 6.431], [8.402, 8.668, 10.75], [10.395, 0.1, 7.968], [6.793, 7.128, 9.304], [1.39, 3.783, 8.958], [3.802, 5.15, 5.798], [4.315, 9.641, 9.586], [9.788, 10.415, 12.094], [8.996, 0.065, 7.105], [0.809, 4.531, 13.19], [4.454, 4.21, 12.132], [0.916, 9.347, 7.707], [10.06, 3.706, 12.507], [5.765, 2.447, 9.489], [5.869, 8.549, 11.404], [6.688, 1.162, 6.218], [1.676, 5.585, 10.892], [2.917, 7.122, 7.315], [7.464, 6.38, 11.666], [1.406, 0.838, 21.826], [4.066, 2.561, 21.715], [4.216, 5.264, 15.188], [6.739, 0.272, 25.944], [8.407, 5.316, 19.695], [4.661, 4.167, 17.845], [8.669, 6.049, 24.303], [1.627, 3.378, 21.164], [8.931, 10.152, 21.493], [9.933, 4.008, 23.562], [9.788, 10.276, 16.569], [0.754, 0.039, 18.198], [5.823, 4.601, 16.255], [9.616, 6.393, 16.246], [8.608, 0.942, 19.846], [5.402, 6.863, 21.29], [0.153, 2.342, 22.591], [5.266, 5.849, 24.813], [9.031, 7.55, 22.113], [5.597, 2.292, 23.056], [9.892, 5.226, 21.024], [3.579, 9.44, 24.771], [5.693, 10.112, 21.067], [10.3, 5.957, 22.909], [7.605, 7.627, 23.597], [7.127, 9.842, 19.621], [1.754, 4.636, 18.457], [6.894, 6.209, 15.286], [6.651, 4.85, 25.787], [2.098, 7.0, 19.265], [0.371, 7.55, 24.067], [5.499, 9.891, 24.753], [2.864, 1.277, 20.434], [6.533, 8.5, 22.036], [7.413, 2.715, 23.854], [6.184, 6.118, 23.016], [9.596, 2.436, 20.877], [3.586, 7.561, 22.393], [1.991, 2.512, 23.688], [0.873, 8.305, 21.546], [2.743, 0.584, 23.516], [6.064, 7.92, 24.923], [0.456, 0.715, 14.508], [0.517, 6.468, 17.88], [4.68, 0.811, 19.62], [6.384, 0.304, 23.136], [4.625, 4.136, 23.79], [6.582, 1.651, 21.155], [3.512, 6.58, 25.315], [2.888, 4.07, 22.672], [7.261, 2.049, 18.618], [0.46, 3.304, 19.424], [8.547, 9.306, 24.215], [9.891, 0.84, 23.658], [1.995, 10.481, 16.478], [8.903, 2.436, 25.893], [3.77, 10.349, 21.913], [1.839, 5.675, 23.281], [4.459, 1.326, 24.34], [3.478, 5.479, 18.808], [2.214, 9.986, 19.549], [8.181, 0.965, 24.774], [9.349, 7.112, 18.949], [10.21, 9.321, 22.933], [8.305, 4.092, 24.988], [4.226, 6.891, 17.391], [1.888, 1.906, 18.806], [0.862, 8.398, 17.361], [2.462, 7.708, 24.071], [1.457, 9.639, 23.819], [8.509, 8.47, 20.298], [2.578, 8.354, 20.643], [3.373, 6.853, 15.699], [6.962, 4.163, 20.461], [6.18, 2.939, 15.524], [9.771, 4.56, 18.385], [7.314, 5.381, 17.683], [7.09, 6.86, 20.126], [0.637, 9.488, 15.537], [5.867, 2.764, 19.677], [9.062, 2.778, 15.979], [7.001, 1.28, 12.981], [9.981, 1.693, 18.5], [1.788, 6.027, 16.19], [4.085, 5.359, 20.702], [7.898, 6.942, 16.701], [4.205, 0.177, 11.911], [2.522, 2.802, 15.646], [5.276, 10.156, 17.141], [4.678, 8.42, 20.18]]}, "structure_after_r2SCAN": {"cell_angstrom": [10.5, 10.5, 31.0], "elements": "Si O O Si Si Si Si O O Si Si O Si O O O O O O Si O O Si O O O O Si O Si O Si O O O O O O Si O O O Si O Si O Si Si O Si O Si Si O O Si O O O O O O O Si O Si O O O O O O O O O O Hf O O O O O O Hf Hf O Hf Hf Hf Hf O Hf O O Hf Hf Hf O O O O O O Hf Hf O O O O O O O Hf O O Hf O O O O O Hf O Hf O O O O O O O Hf O Hf O Hf Hf O O O Hf O Hf Hf Te O O O O O Te Te Cs Cs O O O Te O Cs Cs O", "tags": "111001111100101010001101100110101000101010111000011100101001101101110101111211211211111112111211211121221121112122111221211122121221121121112211111111111111111111", "positions_angstrom": [[0.633, 0.67, 13.109], [4.394, 4.394, 10.545], [3.294, 8.299, 11.578], [3.596, 3.694, 6.447], [5.059, 10.08, 8.267], [7.504, 4.786, 11.956], [1.909, 5.571, 12.551], [9.896, 9.591, 19.805], [10.171, 2.166, 13.144], [1.779, 8.428, 12.182], [6.963, 6.134, 8.034], [6.933, 4.547, 8.325], [9.902, 9.511, 10.865], [4.485, 0.013, 5.056], [6.05, 4.51, 12.63], [4.47, 0.942, 7.571], [1.893, 1.452, 12.284], [0.477, 1.61, 7.714], [4.698, 9.013, 7.119], [1.615, 8.083, 6.906], [3.447, 5.181, 12.876], [10.242, 5.8, 9.182], [4.222, 6.594, 6.4], [10.306, 3.797, 10.998], [7.656, 3.794, 10.662], [10.227, 4.294, 7.056], [6.672, 10.283, 8.433], [4.51, 9.257, 11.157], [4.214, 2.673, 12.555], [5.058, 1.201, 6.053], [8.691, 4.323, 12.96], [3.952, 9.093, 5.655], [10.008, 10.434, 9.536], [4.401, 7.62, 5.119], [2.312, 8.982, 5.696], [0.42, 6.954, 6.833], [1.604, 7.065, 13.065], [8.428, 6.353, 7.332], [4.294, 3.162, 9.471], [5.656, 6.439, 7.142], [0.676, 8.492, 10.974], [4.059, 3.789, 7.994], [3.384, 1.53, 11.722], [3.339, 2.026, 10.155], [7.156, 3.238, 9.225], [4.502, 2.638, 5.603], [7.608, 0.792, 7.534], [0.862, 3.185, 7.531], [8.03, 2.126, 8.406], [7.234, 7.692, 10.782], [1.608, 9.686, 13.127], [0.657, 4.748, 10.022], [9.959, 5.845, 7.572], [2.048, 3.235, 6.431], [8.506, 8.677, 10.792], [10.395, 0.1, 7.968], [6.861, 7.13, 9.31], [1.39, 3.783, 8.958], [3.802, 5.15, 5.798], [4.347, 9.62, 9.598], [9.914, 10.458, 12.171], [8.996, 0.065, 7.105], [0.871, 4.544, 13.257], [4.53, 4.225, 12.163], [0.916, 9.347, 7.707], [10.155, 3.65, 12.613], [5.763, 2.466, 9.484], [5.95, 8.528, 11.389], [6.688, 1.162, 6.218], [1.719, 5.54, 10.936], [2.917, 7.122, 7.315], [7.591, 6.37, 11.655], [1.605, 0.613, 22.571], [4.228, 2.337, 22.462], [4.461, 5.417, 15.568], [6.912, 0.004, 26.679], [8.627, 5.133, 20.362], [4.79, 4.138, 18.228], [8.842, 5.781, 25.039], [1.802, 3.148, 21.918], [9.22, 9.934, 22.166], [10.106, 3.74, 24.298], [9.967, 10.219, 17.049], [0.963, -0.123, 18.814], [6.031, 4.736, 16.777], [9.862, 6.326, 16.942], [8.845, 0.722, 20.503], [5.6, 6.664, 21.996], [0.3, 2.074, 23.305], [5.44, 5.581, 25.548], [9.222, 7.312, 22.861], [5.762, 2.061, 23.806], [10.081, 4.981, 21.723], [3.753, 9.172, 25.507], [5.895, 9.886, 21.834], [10.465, 5.688, 23.653], [7.779, 7.359, 24.333], [7.356, 9.608, 20.417], [1.957, 4.53, 19.26], [7.152, 6.399, 15.957], [6.824, 4.582, 26.523], [2.379, 6.96, 19.865], [0.544, 7.282, 24.803], [5.672, 9.623, 25.488], [3.023, 1.1, 21.161], [6.691, 8.276, 22.813], [7.586, 2.447, 24.589], [6.328, 5.864, 23.728], [9.804, 2.187, 21.571], [3.738, 7.294, 23.084], [2.164, 2.244, 24.424], [1.03, 8.109, 22.199], [2.916, 0.316, 24.251], [6.238, 7.651, 25.659], [0.532, 0.624, 14.762], [0.777, 6.423, 18.562], [4.869, 0.633, 20.376], [6.558, 0.036, 23.872], [4.798, 3.868, 24.526], [6.716, 1.475, 21.892], [3.686, 6.312, 26.051], [3.022, 3.768, 23.487], [7.392, 1.684, 19.296], [0.665, 3.154, 20.142], [8.721, 9.038, 24.95], [10.065, 0.572, 24.394], [2.1, 10.557, 16.967], [9.077, 2.168, 26.628], [3.913, 10.083, 22.607], [2.013, 5.407, 24.016], [4.633, 1.058, 25.075], [3.711, 5.391, 19.345], [2.369, 9.834, 20.216], [8.354, 0.696, 25.509], [9.627, 6.943, 19.659], [10.388, 9.062, 23.685], [8.478, 3.823, 25.724], [4.51, 6.862, 17.907], [2.102, 1.762, 19.514], [1.129, 8.324, 17.902], [2.636, 7.439, 24.806], [1.631, 9.371, 24.555], [8.785, 8.263, 21.026], [2.776, 8.223, 21.368], [3.521, 6.846, 16.308], [7.269, 3.85, 21.002], [6.512, 3.169, 15.926], [9.963, 4.361, 19.056], [7.515, 5.367, 18.308], [7.352, 6.671, 20.886], [0.821, 9.543, 15.99], [6.063, 2.503, 20.344], [9.303, 2.73, 16.628], [7.092, 1.458, 13.634], [10.195, 1.521, 19.16], [2.139, 5.81, 16.99], [4.46, 5.208, 21.136], [8.177, 6.939, 17.425], [4.33, 0.193, 11.922], [2.795, 2.824, 16.199], [5.383, 9.792, 18.018], [4.888, 8.249, 20.896]]}, "run_times": ["melt and quench of 2 cells with the learned potential PET-MAD, 64 runs (162 atoms): 2,031 to 5,428 s each on 4 vCPUs (AMD EPYC, Intel Xeon).", "r²SCAN relaxation, 127 runs (162 atoms): 138 to 1,164 s each on 16 vCPUs (AMD EPYC, Intel Xeon).", "HSE06 single point, 4 runs (162 atoms): 661 to 1,314 s each on 16 vCPUs (AMD EPYC, Intel Xeon)."]}